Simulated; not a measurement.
{"kind": "the pinning of a ferroelectric domain wall by a point defect", "material": "AlN", "phase": "wurtzite (P6₃mc), whose non-polar parent has flat hexagonal layers. That phase is assumed, and needn't be the stable one, nor switch in practice", "condition": "on its own relaxed lattice", "wall": "180° wall on (11-20), the armchair inversion boundary", "defect": "a vacancy of Al paired with O in place of N, with a charge of −2", "site": "at (0.333, 0.667, 0) and (−0.333, 0.333, 0) of the non-polar parent's cell", "method": "Plane-wave PAW DFT at 0 K, with no applied field and no zero-point energy, in our DFT code, whose builds are named with the runs below. The main method is r²SCAN+rVV10, on whose forces the structures were relaxed. The periodic cell has 240 sites and two walls, and is 23 Å long. Its vectors are held at the clean cell's, midway through a step. The defect repeats every 9.9 Å along the wall, one to 107 Å², and every energy is for that area. A uniform background balances its charge, with no correction. Its images make a charged sheet, whose field can attract a wall that is more polarisable than a domain. One wall was put at 6 places, 1.6 Å apart. At each, the defect began on its own site, wherever the switching had carried that, and its diffusion wasn't searched. Deep in a domain the defect lies 7.8 Å or more from either wall. Each time DFT relaxed it, the learned potential PET-MAD then relaxed 11 shaken copies, and DFT tried the lowest other forms that it found, and those from the wall's other places, if any. A wall's stated distance leaves out any slide or lean of under a fifth of a step. At its lowest place, the host's moves and any empty site count from a clean cell whose wall lies only about there, which can shift them by 0.1 Å or more. A climbing elastic band joins each place to the next. It began on the clean wall's path, and on another too where PET-MAD found a lower one from other orders of the moving rows. The wall was held flat, so that all the rows of atoms in one plane reverse together, and PET-MAD proposed the band's steps. A wall that moves row by row meets lower barriers. The values in r²SCAN, PBEsol, LDA and HSE06 are single points on the main method's structures, stretched to each one's own lattice, which tend to agree better than separate relaxations would. Our DFT code's energies are on a shifted 2×2×1 k-mesh, at a cutoff of 540 eV (510 in HSE06). Its search for lower electronic states was on for each of those points, which were closed shells, without spin.", "numerical_checks": "For 55 cases in AlN, GaN and ZnO, a cell of 1.5 or 2 times the area, with longer columns, changed 54 bindings by 0.012 eV on average (7% of their mean size, and 0.15 eV at most, though some under 0.04 eV rose by half or more), and one by 0.22 eV, or 46% (GaN's N vacancy with a charge of +3, which took another form in the wider cell). But the barrier through the defect, less the clean wall's, fell in 46 of the 47 that have one, on average by about 100% of its mean size, and in nine enough to change its sign. For three defects in PbTiO₃, at 2.25 times the area, those two changes were 27% and 87%. For six at HfO₂'s Pbca wall, at twice the area, they were 7% and 104%, and for a charged vacancy the second changed sign. At another of HfO₂'s (010) walls three bindings fell by 8 to 38%, most for a charged vacancy that had held the wall partway through a step. So barriers, and such bindings, hold only for the cell that is named. Other walls of fluorites, and the niobates, hadn't been compared so. In 16 cases VASP's bindings on the same structures differed by 4% on average. Three times as many shaken copies changed none of 15 defects in AlN, HfO₂ and PbTiO₃ by over 1 meV, but shakes can miss a lower form altogether. Only fluorites can have had such starts, and the method says if they did. ", "series": ["The 180° wall on (11-20), the armchair inversion boundary, in AlN, on its own relaxed lattice, with a defect at (0.333, 0.667, 0) and (−0.333, 0.333, 0) of the non-polar parent's cell, in a supercell of 240 sites, changing the defect"], "lab_check": "No measured barrier or binding energy was found, nor any directly measured wall energy, so those are unchecked. The main method met five of six marks on walls' structure and gap, which were set beforehand. At GaN's (10-10) wall one domain's Ga layers lie 7.5 pm along c from the other's N layers, against a measured 8 ± 1 (7% less), and the wall expands by 4.7 pm, against 0 ± 4, which is the miss (1.7% of the planes' spacing; Labat et al., doi:10.1021/acsnano.5b03857). That plane is lower than (11-20), as is seen. The gap there is unchanged within 0.4%, where luminescence suggests a fall of 0.55% (arXiv:1607.04036). That met its mark only barely, so small changes of a gap shouldn't be trusted. In GaN with 31% Sc, the steps between facing columns are 2% larger for the metals, and 15% smaller for N, than those imaged in a film that its authors modelled at that share (arXiv:2312.08645).", "frame": "The wall lies in the xy plane, with the domain A above it and B below, and a step moves it upwards, so that B grows. From the non-polar parent, A's cations are shifted against its anions towards +x, and B's towards −x, and at a 90° wall both towards +z as well. A row is a line of atoms along x.", "meanings": "The binding energy is how far the lowest of the wall's places lies below the defect deep in the domain that it prefers. It's about zero or negative for a defect that repels the wall. The highest climb is the largest rise from any place to a later one as the wall passes, where steps beyond those calculated are taken to have the clean barrier.", "binding_energy_eV": {"r²SCAN+rVV10": 0.402, "r²SCAN": 0.381, "PBEsol": 0.414, "LDA": 0.43, "HSE06": 0.401}, "energy_deep_in_B_less_that_deep_in_A_eV": {"r²SCAN+rVV10": 0.0, "r²SCAN": 0.0, "PBEsol": 0.0, "LDA": 0.0, "HSE06": 0.0}, "clean_wall's_barrier_eV": {"r²SCAN+rVV10": 2.042, "r²SCAN": 2.048, "PBEsol": 1.873, "LDA": 1.946, "HSE06": 2.017}, "highest_climb_to_pass_the_defect_upwards_and_downwards_eV": {"r²SCAN+rVV10": [2.446, 2.53], "r²SCAN": [2.429, 2.513], "PBEsol": [2.299, 2.367], "LDA": [2.388, 2.461], "HSE06": [2.423, 2.5]}, "agreement": "The methods agree on the sign of the defect's binding energy to the wall, and span 11% of the largest value. The methods agree on the sign of the highest climb to pass the defect, in the harder direction, less the clean wall's barrier, and span 10% of the largest value.", "as_the_wall_passes": {"states": ["defect deep in A", "wall 3.1 Å below the pair's middle", "top of band 1", "wall 1.6 Å below the pair's middle", "top of band 2", "wall 0.0 Å below the pair's middle", "top of band 3", "wall 1.6 Å above the pair's middle", "top of band 4", "wall 3.1 Å above the pair's middle", "top of band 5", "wall 4.7 Å above the pair's middle", "defect deep in B"], "energies_eV": {"r²SCAN+rVV10": [0.0, -0.033, 2.128, 0.07, 1.781, -0.402, 0.879, -0.389, 1.479, 0.163, 2.044, -0.037, 0.0], "r²SCAN": [0.0, -0.034, 2.133, 0.068, 1.783, -0.381, 0.92, -0.365, 1.505, 0.167, 2.049, -0.038, 0.0], "PBEsol": [0.0, -0.028, 1.953, 0.059, 1.61, -0.414, 0.771, -0.406, 1.312, 0.153, 1.885, -0.028, 0.0], "LDA": [0.0, -0.028, 2.031, 0.067, 1.686, -0.43, 0.785, -0.422, 1.365, 0.157, 1.958, -0.029, 0.0], "HSE06": [0.0, -0.034, 2.098, 0.059, 1.735, -0.402, 0.888, -0.387, 1.458, 0.165, 2.022, -0.036, 0.0]}}, "in_r²SCAN+rVV10": {"clean_wall_energy_mJ_per_m2": 299, "single_domain": {"lattice_Å": {"a": 3.104, "c": 4.973}, "change_of_polarisation_as_the_wall_passes_by_Berry_phases_µC_per_cm2": 269.7}, "deep_in_A": {"a vacancy of Al": {"distances_of_the_nearest_counter_ions_from_the_empty_site_Å": [2.08, 2.09, 2.14, 2.2, 3.13]}, "O in place of N": {"distances_to_the_nearest_counter_ions_Å": [1.8, 1.81, 1.83, 3.22, 3.35], "Bader_charge": -1.75}, "from_the_first_part_to_the_second_Å": [-0.72, -1.04, -1.8], "furthest_move_of_a_host_atom": "N, by 0.25 Å"}, "deep_in_B": {"a vacancy of Al": {"distances_of_the_nearest_counter_ions_from_the_empty_site_Å": [2.08, 2.09, 2.14, 2.2, 3.13]}, "O in place of N": {"distances_to_the_nearest_counter_ions_Å": [1.8, 1.81, 1.83, 3.22, 3.35], "Bader_charge": -1.75}, "from_the_first_part_to_the_second_Å": [0.72, -1.04, -1.8], "furthest_move_of_a_host_atom": "N, by 0.25 Å"}, "at_the_lowest_of_the_wall's_places": {"a vacancy of Al": {"distances_of_the_nearest_counter_ions_from_the_empty_site_Å": [1.95, 2.05, 2.14, 2.33, 3.16]}, "O in place of N": {"distances_to_the_nearest_counter_ions_Å": [1.79, 1.79, 1.83, 3.19, 3.37], "Bader_charge": -1.76}, "from_the_first_part_to_the_second_Å": [-0.02, -1.05, -1.87], "furthest_move_of_a_host_atom": "N, by 0.43 Å"}}, "from_the_last_filled_level_to_the_first_empty_one_on_the_k-mesh_deep_in_A_deep_in_B_and_at_the_lowest_place_eV": {"about": "The charged sheet bends the bands across this cell, which can narrow these by 1 eV or more, and in a squat cell its images can widen them. So they're neither the crystal's gap nor a lone defect's level.", "r²SCAN+rVV10": [3.46, 3.46, 3.5], "HSE06": [4.22, 4.22, 4.27], "with_the_walls_and_no_defect": {"r²SCAN+rVV10": 5.43, "HSE06": 6.19}}, "structure_in_r²SCAN+rVV10": {"about": "The atoms within 3.9 Å of the first-named part of the defect at the lowest of the wall's places, in Å from it.", "atoms": ["N -0.562 1.870 -0.026", "N -0.636 -1.016 1.667", "O -0.024 -1.050 -1.866", "N 2.330 -0.071 -0.088", "Al 1.777 -0.904 -1.567", "Al -2.400 1.699 0.011", "Al 2.431 1.731 -0.015", "Al -2.434 -0.908 1.500", "Al 0.007 2.628 1.485", "Al -0.004 -0.039 3.027", "Al 2.474 -0.926 1.505", "Al 0.001 -2.677 1.533", "N -3.158 -0.003 0.022", "Al -0.671 2.689 -1.608", "Al -0.654 -2.709 -1.643", "Al -0.683 -0.012 -3.173", "N -0.575 1.773 3.093", "N 1.908 2.667 1.536", "N 1.907 -0.021 3.082", "N -0.096 1.761 -3.180", "N -0.552 -3.616 -0.018", "N 1.901 -2.729 1.537", "Al -3.194 -0.914 -1.583"]}, "run_times": ["r²SCAN+rVV10 relaxation of the unit cell in our DFT code, with starts or steps proposed by the learned potential PET-MAD, and its Berry phases (4 atoms): 26 s on 8 vCPUs (AMD EPYC).", "r²SCAN+rVV10 relaxations and elastic bands of a clean wall in our DFT code, with starts or steps proposed by the learned potential PET-MAD (60 atoms): 322 s on 8 vCPUs (AMD EPYC).", "r²SCAN+rVV10 single points in our DFT code, with a search for lower electronic states (60 atoms): 61 s on 8 vCPUs (AMD EPYC).", "r²SCAN+rVV10 relaxations and elastic bands of the clean wall in the defect's cell, in our DFT code, with starts or steps proposed by the learned potential PET-MAD (240 atoms): 3,493 s on 16 vCPUs (AMD EPYC).", "r²SCAN+rVV10 relaxations of the defect with the wall at one place, in our DFT code, with starts or steps proposed by the learned potential PET-MAD, 8 runs (239 atoms): 132 to 445 s each on 16 vCPUs (AMD EPYC, AMD EPYC 9R45, Intel Xeon, Intel Xeon 6975P-C).", "r²SCAN+rVV10 relaxations in our DFT code, where the defect's forms at the wall's places differed, from each other's (239 atoms): 927 s on 16 vCPUs (AMD EPYC 9755).", "r²SCAN+rVV10 elastic bands of one step of the wall, in our DFT code, with starts or steps proposed by the learned potential PET-MAD, 5 runs (239 atoms): 1,418 to 5,575 s each on 16 vCPUs (AMD EPYC, Intel Xeon, Intel Xeon 6975P-C).", "r²SCAN+rVV10 single points in our DFT code, with a search for lower electronic states, 2 runs (239 to 240 atoms): 378 to 1,086 s each on 16 vCPUs (AMD EPYC, Intel Xeon).", "r²SCAN relaxation of the unit cell in our DFT code, with starts or steps proposed by the learned potential PET-MAD, and its Berry phases (4 atoms): 22 s on 8 vCPUs (AMD EPYC).", "r²SCAN single points in our DFT code, with a search for lower electronic states, 2 runs (239 to 240 atoms): 388 to 807 s each on 16 vCPUs (AMD EPYC, Intel Xeon).", "PBEsol relaxation of the unit cell in our DFT code, with starts or steps proposed by the learned potential PET-MAD, and its Berry phases (4 atoms): 20 s on 8 vCPUs (AMD EPYC).", "PBEsol single points in our DFT code, with a search for lower electronic states, 2 runs (239 to 240 atoms): 165 to 374 s each on 16 vCPUs (AMD EPYC, Intel Xeon).", "LDA relaxation of the unit cell in our DFT code, with starts or steps proposed by the learned potential PET-MAD, and its Berry phases (4 atoms): 17 s on 8 vCPUs (AMD EPYC).", "LDA single points in our DFT code, with a search for lower electronic states, 2 runs (239 to 240 atoms): 189 to 427 s each on 16 vCPUs (AMD EPYC, Intel Xeon).", "HSE06 relaxation of the unit cell in our DFT code, with starts or steps proposed by the learned potential PET-MAD (4 atoms): 19 s on 8 vCPUs (AMD EPYC).", "HSE06 single points in our DFT code, with a search for lower electronic states (240 atoms): 85 s on one H200.", "HSE06 single points in our DFT code, with a search for lower electronic states (239 atoms): 187 s on one H100."]}